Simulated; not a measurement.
{"formula": "Fr3CoH6", "space_group": "Fm-3m", "property": "electric field gradients and quadrupole couplings", "method": {"name": "r²SCAN", "program": "dft", "known_error": "In our tests on 74 crystals, 83 quadrupole couplings of various elements lay typically 10% from the measured ones, and within 25% four times in five, though small ones can be far off."}, "notes": ["The gradients are for atoms at rest. Vzz is the tensor's principal value of largest size. A coupling is the size of eQVzz/h, for the isotope's tabulated quadrupole moment Q (Stone, IAEA, INDC(NDS)-0833, 2021). A site's number counts its element's sites in the structure's order.", "Our tests had no ²H.", "The values leave out spin–orbit coupling.", "The remaining notes are on the crystal's structure and ground state.", "Nearly all the compounds of Fr from which the hull is built are copies of like elements' compounds, so a missing competing phase is likelier than usual.", "The gap in r²SCAN is typically 20 to 30% too narrow, by our tests."], "values": {"sites": {"Fr1": {"Vzz_1e21_V_per_m2": 0.0}, "Fr2": {"Vzz_1e21_V_per_m2": 0.0}, "Co": {"Vzz_1e21_V_per_m2": 0.0}, "H": {"Vzz_1e21_V_per_m2": 1.07, "asymmetry": 0.0, "Vzz_axis": "along ⟨100⟩ (towards a neighbouring Co)", "isotope": "2H", "quadrupole_coupling_size_MHz": 0.074, "highest_NQR_line_MHz": 0.056}}}, "structure": {"cell": {"a": 9.121}, "sites": [["Fr", "4a", 0, 0, 0], ["Fr", "8c", 0.25, 0.25, 0.25], ["Co", "4b", 0.5, 0.5, 0.5], ["H", "24e", 0.3281, 0, 0]], "relaxed_in": "r²SCAN", "starting_structure": "a guess, made by putting other elements into another crystal's structure, with its cell estimated from like compounds, by learned potentials and a fit to DFT's volumes"}, "ground_state": {"method": "r²SCAN", "program": "dft", "energy_above_hull_meV_per_atom": 0, "magnetic_order": "none"}, "notes_on_the_results": {"notes": ["Among the atoms of H, Vzz lies along 3 different directions."]}, "run_times": {"this_property": ["r²SCAN single point with electric field gradients (10 atoms, 6×6×6 k-mesh): 7 s on 4 vCPUs (Intel Xeon)."]}}